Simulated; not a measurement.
{"formula": "HfMo2", "space_group": "Fd-3m", "property": "an error bar on a formation energy", "method": {"name": "BEEF-vdW's ensemble, starting from the crystal as relaxed in r²SCAN", "program": "VASP 6.6.1", "settings": {"compare": "elements"}, "run_in": "BEEF-vdW", "as_run": ["Energies in BEEF-vdW, by VASP. Each spread is one standard deviation over its ensemble of functionals, with the structures and densities held.", "The crystal was relaxed again in BEEF-vdW, without spin, as its ground state had no moments, and its volume grew by 1.1%."], "by_quantity": ["formation energy: BEEF-vdW, with its ensemble's spread"], "in_general": "The crystal, its elements and competing phases are relaxed in BEEF-vdW, which has an ensemble of variants (Wellendorff et al., 2012). All variants are GGAs with the same dispersion, so their spread misses shared errors. Of our 124 nonmagnetic compounds, 65% had a measured enthalpy within one spread. BEEF-vdW's formation enthalpies averaged 0.18 eV per atom too shallow for insulators, 0.12 for carbides, nitrides and borides, and about right for intermetallics. VASP gives the energies, their parts, forces and stresses, and ASE makes the ensemble's members from the parts. Our own scripts step the structures to their minima, take differences between phases, and work out the members' spread and shares."}, "notes": ["Energies in BEEF-vdW, by VASP. Each spread is one standard deviation over its ensemble of functionals, with the structures and densities held.", "It wasn't set against any competing phase."], "values": {"formation_energy_in_BEEF-vdW_in_eV_per_atom": -0.153, "spread_of_the_formation_energy_over_BEEF-vdW's_ensemble_in_eV_per_atom": 0.023}, "structure": {"origin_choice": 2, "cell": {"a": 7.551}, "sites": [["Hf", "8a", 0.125, 0.125, 0.125], ["Mo", "16d", 0.5, 0.5, 0.5]], "relaxed_in": "r²SCAN", "starting_structure": "a measured one from the Crystallography Open Database"}, "notes_on_the_results": {"notes": ["The crystal was relaxed again in BEEF-vdW, without spin, as its ground state had no moments, and its volume grew by 1.1%.", "Formation energy: −0.153 eV per atom, with a spread of 0.023, from hcp Hf (space group P6_3/mmc) and bcc Mo (space group Im-3m)."], "on_the_method": {"uncertainty_of_the_calculation": {"formation energy": "0.02 eV per atom"}}}, "run_times": {"this_calculation": ["VASP, BEEF-vdW single point, 2 runs (6 atoms): 13 s (4×4×4 k-mesh, light settings) and 45 s (432 k-points) on 16 vCPUs (AMD EPYC).", "The learned potential PET-OMat, finite-difference Hessian to precondition DFT's relaxation (6 atoms): 13 s on 4 vCPUs (AMD EPYC).", "VASP, BEEF-vdW relaxation (6 atoms, 6×6×6 k-mesh, 3 steps): 2.4 min on 16 vCPUs (AMD EPYC).", "VASP, BEEF-vdW single point with its error ensemble, 3 runs: from 14 s (1 atom, 19×19×19 k-mesh) to 77 s (2 atoms, 3,179 k-points) on 16 vCPUs (AMD EPYC), summing to 2.3 min.", "Together these used 92 vCPU-minutes."]}}